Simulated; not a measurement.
{"formula": "C12H14BrNO2", "space_group": "P2_1", "property": "Bader charges", "method": {"name": "r²SCAN+rVV10, with Bader's analysis of the density", "program": "our DFT code", "known_error": "In our tests on over 100 crystals, our DFT code's and VASP's mean charges of an element differed by 0.01 e in the median, and by about 0.3 e at most, in perchlorates, where our DFT code's match a calculation with all the electrons."}, "notes": ["Sites are numbered by element in the order of the structure's list, and are given only where an element's atoms differ by 0.05 e or more.", "A Bader charge is not an oxidation state: in a salt it's usually smaller, and in an alloy it also counts how the atoms share the space.", "Our own script averages the atoms' charges, and gives any maximum of the density on a bond between two like atoms of a non-metal or metalloid to those atoms.", "The remaining notes are on the crystal's structure and ground state.", "In a crystal of molecules, the gap in r²SCAN+rVV10 was typically 35 to 45% narrower than by G₀W₀ in our tests."], "structure": {"cell": {"a": 7.764, "b": 5.576, "c": 13.234, "beta": 101.19}, "sites": [["C", "2a", 0.0125, 0, 0.3904], ["C", "2a", 0.034, 0.9825, 0.2787], ["C", "2a", 0.1623, 0.1718, 0.255], ["C", "2a", 0.1906, 0.968, 0.4635], ["C", "2a", 0.2523, 0.9265, 0.887], ["C", "2a", 0.2749, 0.7145, 0.9431], ["C", "2a", 0.3248, 0.1404, 0.4382], ["C", "2a", 0.3363, 0.956, 0.8045], ["C", "2a", 0.3432, 0.1416, 0.3265], ["C", "2a", 0.3803, 0.5331, 0.9175], ["C", "2a", 0.4445, 0.7753, 0.7772], ["C", "2a", 0.4648, 0.563, 0.835], ["H", "2a", 0.0426, 0.6756, 0.5968], ["H", "2a", 0.0804, 0.3663, 0.592], ["H", "2a", 0.0927, 0.5049, 0.7731], ["H", "2a", 0.0833, 0.8035, 0.2645], ["H", "2a", 0.1121, 0.3515, 0.2661], ["H", "2a", 0.1831, 0.9911, 0.5445], ["H", "2a", 0.171, 0.0688, 0.908], ["H", "2a", 0.1788, 0.1599, 0.175], ["H", "2a", 0.2398, 0.7863, 0.4545], ["H", "2a", 0.3201, 0.1221, 0.7613], ["H", "2a", 0.3906, 0.9607, 0.3144], ["H", "2a", 0.4, 0.3697, 0.9624], ["H", "2a", 0.4525, 0.9185, 0.1819], ["H", "2a", 0.4949, 0.6013, 0.385], ["O", "2a", 0.4124, 0.2694, 0.5031], ["O", "2a", 0.4251, 0.5478, 0.3191], ["N", "2a", 0.4787, 0.3064, 0.3092], ["Br", "2a", 0.1671, 0.6708, 0.0589]], "relaxed_in": "r²SCAN+rVV10", "starting_structure": "a measured one from the Crystallography Open Database"}, "values": {"mean_charges_e": {"C": 0.13, "H": 0.08, "O": -1.01, "N": -0.68, "Br": -0.1}, "charges_of_unlike_sites_e": {"C1": 0.03, "C2": 0.02, "C3": 0.01, "C4": -0.03, "C5": 0.0, "C6": -0.12, "C7": 1.01, "C8": -0.02, "C9": 0.36, "C10": 0.0, "C11": 0.39, "C12": -0.04, "H1": 0.0, "H2": 0.01, "H3": 0.03, "H4": 0.0, "H5": 0.01, "H6": 0.02, "H7": 0.07, "H8": 0.04, "H9": 0.06, "H10": 0.07, "H11": 0.08, "H12": 0.08, "H13": 0.08, "H14": 0.62, "O1": -1.22, "O2": -0.81}, "mean_basin_volumes_Å3": {"C": 9.2, "H": 6.2, "O": 16.0, "N": 10.8, "Br": 35.2}}, "ground_state": {"method": "r²SCAN+rVV10", "program": "our DFT code", "energy_above_hull_meV_per_atom": 269, "magnetic_order": "none"}, "notes_on_the_results": {"notes": ["The basins leave out 2% of the cell, where the density is under 0.001 electrons per bohr³."]}, "run_times": {"this_property": ["Our DFT code, r²SCAN+rVV10 single point with Bader charges (60 atoms, 72 k-points): 19 s on 16 vCPUs (AMD EPYC)."]}}